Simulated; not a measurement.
{"formula": "TiVAg", "space_group": "I4/mmm", "property": "plasma frequency and Fermi velocity", "method": {"name": "r²SCAN", "program": "The DFT code and BoltzTraP2 26.3.1", "known_error": "In our tests on 28 metals, its plasma frequencies missed the measured ones by 13% in the median and were mostly too high, most of all in the magnets Fe and FeSn, at 1.7 and 2.6 times the measured."}, "notes": ["BoltzTraP2 interpolated the bands from 198 irreducible k-points. The sums over the Fermi surface are at 300 K, without spin–orbit coupling. The plasma frequency is Drude's, unscreened. All electrons are taken to have one mean free path λ, which isn't calculated. Correlations that make electrons heavier are left out."], "values": {"plasma_frequency_eV": 3.75, "rms_fermi_velocity_1e5_m_per_s": 3.28, "resistivity_times_mean_free_path_1e-16_ohm_m2": 12.5, "lowest_plasma_frequency_eV": 3.4, "highest_plasma_frequency_eV": 3.91, "resistivity_times_mean_free_path_along_best_axis_1e-16_ohm_m2": 11.1, "resistivity_times_mean_free_path_along_worst_axis_1e-16_ohm_m2": 16.5}, "structure": {"cell": {"a": 2.969, "c": 22.757}, "sites": [["Ti", "4e", 0, 0, 0.1471], ["V", "4e", 0, 0, 0.2807], ["Ag", "4e", 0, 0, 0.4404]], "relaxed_in": "r²SCAN", "starting_structure": "a calculated one from the Alexandria database"}, "ground_state": {"method": "r²SCAN", "program": "dft", "energy_above_hull_meV_per_atom": 111, "magnetic_order": "none"}, "notes_on_the_results": {"notes": ["The plasma frequency is 3.91 eV in the ab plane and 3.40 along c, with a root mean square of 3.75. On their own k-mesh, these sums have 0.84 states per eV and atom at the Fermi level.", "The resistivity times λ is 11.1 × 10⁻¹⁶ Ω m² in the ab plane and 16.5 along c, with a harmonic mean of 12.5."]}, "run_times": {"this_property": ["r²SCAN single point with band energies, 3 runs (6 atoms, 484 k-points): from 10 s (bands at 92 k-points) to 16 s (bands at 320 k-points) on 4 vCPUs (AMD EPYC), summing to 40 s.", "BoltzTraP2, band interpolation and Boltzmann transport, 2 runs (6 atoms, 5 bands): 3 s (92 irreducible k-points) and 3 s (198 irreducible k-points) on 4 vCPUs (AMD EPYC).", "Together these used 3.1 vCPU-minutes."]}}